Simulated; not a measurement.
{"formula": "C6H2Cl4InN2S4", "space_group": "Cmcm", "property": "Bader charges", "method": {"name": "r²SCAN+rVV10, with Bader's analysis of the density", "program": "our DFT code", "known_error": "In our tests on over 100 crystals, our DFT code's and VASP's mean charges of an element differed by 0.01 e in the median, and by about 0.3 e at most, in perchlorates, where our DFT code's match a calculation with all the electrons."}, "notes": ["Sites are numbered by element in the order of the structure's list, and are given only where an element's atoms differ by 0.05 e or more.", "A Bader charge is not an oxidation state: in a salt it's usually smaller, and in an alloy it also counts how the atoms share the space.", "Our own script averages the atoms' charges, and gives any maximum of the density on a bond between two like atoms of a non-metal or metalloid to those atoms.", "The remaining notes are on the crystal's structure and ground state.", "r²SCAN+rVV10 can choose the wrong magnetic order, or give one to a crystal that really has none."], "caution": "The crystal's structure or ground state is in some doubt; see the notes after the results.", "values": {"mean_charges_e": {"In": 1.77, "C": -0.1, "N": -1.4, "H": 0.15, "S": 0.97, "Cl": -0.64}, "charges_of_unlike_sites_e": {"C1": 0.09, "C2": -0.19}, "mean_basin_volumes_Å3": {"In": 13.8, "C": 10.2, "N": 13.4, "H": 5.0, "S": 19.4, "Cl": 31.7}}, "structure": {"cell": {"a": 8.892, "b": 10.443, "c": 13.777}, "sites": [["In", "4c", 0, 0.0183, 0.25], ["C", "8e", 0.3383, 0, 0], ["C", "16h", 0.08, 0.4047, 0.0464], ["N", "8f", 0, 0.209, 0.1418], ["H", "8e", 0.2164, 0, 0], ["S", "16h", 0.1568, 0.2785, 0.1097], ["Cl", "8f", 0, 0.1221, 0.6066], ["Cl", "8g", 0.23, 0.5582, 0.25]], "relaxed_in": "r²SCAN+rVV10", "starting_structure": "a measured one from the Crystallography Open Database"}, "ground_state": {"method": "r²SCAN+rVV10", "program": "our DFT code", "energy_above_hull_meV_per_atom": 249, "magnetic_order": "antiferromagnetic"}, "notes_on_the_results": {"notes": ["The remaining notes are on the crystal's structure and ground state.", "In r²SCAN+rVV10, a gap as narrow as this crystal's is often half the real one, or less."]}, "run_times": {"this_property": ["Our DFT code, r²SCAN+rVV10 single point with Bader charges (76 atoms, 36 k-points, spin-polarised): 4.2 min on 16 vCPUs (AMD EPYC)."]}}